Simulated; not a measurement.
{"formula": "Na2MnGeO4", "space_group": "Pc", "property": "magnetic ordering temperature, exchange couplings and magnons", "method": {"name": "r²SCAN+U (U = 1.7 eV on Mn) fit to collinear orders' energies, with a classical Monte Carlo", "program": "The DFT code and UppASD 6.0.2", "known_error": "On oxides and fluorides with a U it was mostly too low, and came within a quarter of the measured ordering temperature for 7 of 9 in our first test but only 1 of 11 in a second, where it gave 0.1 to 2 times the measured one, and it was far too high for a ferromagnetic iodide."}, "notes": ["The couplings are from the energies of collinear orders, with the relaxed crystal held. 17 runs were made, in cells of up to 32 atoms. The k-meshes have 24 to 48 points.", "The magnons are from linear spin-wave theory without anisotropy.", "The Curie–Weiss temperature is much rougher than an ordering temperature, and can have the wrong sign where couplings compete.", "A coupling's neighbours are the number of such pairs that an atom of its first site has, on average.", "With the same couplings, quantum spins S would have mean-field and Curie–Weiss temperatures (S + 1)/S times as large as these classical ones.", "With a U the couplings and magnons may still be too strong. Classical spins order too low, which can hide that in the temperature.", "The remaining notes are on the crystal's structure and ground state.", "In our tests on oxides of divalent Mn or Ni, the gap in r²SCAN with a U was mostly too narrow, by up to 1.8 eV.", "r²SCAN+U can choose the wrong magnetic order, or give one to a crystal that really has none."], "structure": {"cell": {"a": 5.41, "b": 5.768, "c": 8.92, "beta": 127.16}, "sites": [["Na", "2a", 0, 0.1676, 0], ["Na", "2a", 0.2529, 0.3226, 0.7555], ["Mn", "2a", 0.7383, 0.32, 0.2478], ["Ge", "2a", 0.4872, 0.1813, 0.5021], ["O", "2a", 0.1435, 0.1995, 0.4823], ["O", "2a", 0.4131, 0.3004, 0.2967], ["O", "2a", 0.5941, 0.1125, 0.0217], ["O", "2a", 0.7799, 0.336, 0.7054]], "relaxed_in": "r²SCAN+U (U = 1.7 eV on Mn)", "starting_structure": "a calculated one from the Open Quantum Materials Database"}, "values": {"neel_temperature_K": 2.5, "mean_field_temperature_K": 3.7, "curie_weiss_temperature_K": -2.3, "model_keeps_the_order": true, "magnon_bandwidth_meV": 0.46, "fastest_magnon_speed_km_per_s": 0.23, "slowest_magnon_speed_km_per_s": 0.1, "mean_spins_with_what_they_induce_μB": {"Mn": 5.0}, "chief_couplings": [{"pair": "Mn–Mn", "distance_Å": 4.93, "neighbours": 2, "spins": "opposed", "J_meV": -0.08}, {"pair": "Mn–Mn", "distance_Å": 4.93, "neighbours": 2, "spins": "parallel", "J_meV": -0.01}, {"pair": "Mn–Mn", "distance_Å": 5.41, "neighbours": 2, "spins": "opposed", "J_meV": -0.27}, {"pair": "Mn–Mn", "distance_Å": 5.77, "neighbours": 2, "spins": "opposed", "J_meV": -0.04}, {"pair": "Mn–Mn", "distance_Å": 5.8, "neighbours": 2, "spins": "parallel", "J_meV": 0.1}]}, "ground_state": {"method": "r²SCAN+U", "program": "dft", "energy_above_hull_meV_per_atom": 0, "magnetic_order": "antiferromagnetic"}, "notes_on_the_results": {"notes": ["They are fitted to E = −Σ J e·e over pairs of unit vectors, so a positive J favours parallel spins. There are 7 couplings, out to 7.1 Å, which take in those of longer bonds. Of the couplings, 2 are too small to tell from none, and taken as none. The fit misses the energies by 0.01 meV per spin, where those energies span 0.91 meV per spin.", "All of one atom's couplings add up to: Mn +0.95 meV. In such a sum each counts as positive where it favours this order. In the model, parallel spins lie 0.77 meV per spin above this order, with the structure held.", "In the model this order is stable against every small turn, so no spiral, canting or other order lies lower."]}, "run_times": {"this_property": ["r²SCAN+U single point, 16 runs (spin-polarised): from 11 s (16 atoms, 48 k-points) to 32 s (32 atoms, 3×3×3 k-mesh) on 16 vCPUs, summing to 4.7 min.", "r²SCAN+U single point (16 atoms, 48 k-points, spin-polarised): 24 s on 4 vCPUs (AMD EPYC).", "UppASD, classical Heisenberg Monte Carlo temperature scan with the model's ground state and spin waves (4 spins and 20 couplings per cell, supercells of some thousands of spins): 15 s on 16 vCPUs (Intel Xeon).", "Together these used 81 vCPU-minutes."]}}